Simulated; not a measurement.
{"formula": "C17H13AgClN3S", "space_group": "P-1", "property": "effective masses", "method": {"name": "r²SCAN+rVV10 without spin–orbit coupling or phonons, as the bare bands' conductivity masses, averaged over each edge's carriers at 300 K", "program": "The DFT code and BoltzTraP2 26.3.1"}, "notes": ["A carrier's mass is the harmonic mean over directions.", "The distance to the next band is the least at one k-point, among the states within 0.1 eV of the edge.", "A density-of-states mass gives the effective density of states at 300 K, and can lie under the conductivity mass where a band isn't parabolic.", "Values are capped at 50 mₑ. A heavier mass is only rough, and the interpolation's noise can make it far too light.", "Coordinates of k are in the reciprocal axes of the conventional cell.", "The remaining notes are on the crystal's structure and ground state.", "r²SCAN+rVV10 puts Cu's and Ag's filled d levels too high, so such a compound's gap is typically 0.6 to 1.1 eV too narrow, and can close."], "structure": {"cell": {"a": 9.322, "b": 9.48, "c": 9.813, "alpha": 105.09, "beta": 102.62, "gamma": 107.89}, "sites": [["Ag", "2i", 0.0041, 0.0027, 0.3119], ["C", "2i", 0.0243, 0.2781, 0.0167], ["C", "2i", 0.1328, 0.9877, 0.1648], ["C", "2i", 0.1746, 0.5248, 0.1553], ["C", "2i", 0.1758, 0.4564, 0.6289], ["C", "2i", 0.2166, 0.9096, 0.9674], ["C", "2i", 0.2128, 0.6127, 0.6368], ["C", "2i", 0.2331, 0.6696, 0.2725], ["C", "2i", 0.2518, 0.5066, 0.0468], ["C", "2i", 0.2949, 0.3968, 0.644], ["C", "2i", 0.3219, 0.0567, 0.0578], ["C", "2i", 0.3437, 0.2503, 0.3065], ["C", "2i", 0.3674, 0.7907, 0.2801], ["C", "2i", 0.3685, 0.7094, 0.6597], ["C", "2i", 0.3859, 0.6281, 0.0537], ["C", "2i", 0.4436, 0.7703, 0.1725], ["C", "2i", 0.451, 0.4941, 0.668], ["C", "2i", 0.4892, 0.6508, 0.6766], ["N", "2i", 0.045, 0.3919, 0.1346], ["N", "2i", 0.1015, 0.8689, 0.0349], ["N", "2i", 0.2688, 0.101, 0.1771], ["H", "2i", 0.0546, 0.3803, 0.6106], ["H", "2i", 0.12, 0.6593, 0.6235], ["H", "2i", 0.1756, 0.6865, 0.3566], ["H", "2i", 0.2128, 0.8296, 0.865], ["H", "2i", 0.2668, 0.2744, 0.6363], ["H", "2i", 0.2678, 0.3176, 0.2978], ["H", "2i", 0.3404, 0.2157, 0.4041], ["H", "2i", 0.4296, 0.132, 0.0488], ["H", "2i", 0.3947, 0.8301, 0.6623], ["H", "2i", 0.4145, 0.9029, 0.3718], ["H", "2i", 0.4437, 0.6108, 0.9695], ["H", "2i", 0.4565, 0.553, 0.3224], ["H", "2i", 0.4489, 0.1337, 0.8149], ["S", "2i", 0.1564, 0.3153, 0.9163], ["Cl", "2i", 0.1775, 0.9533, 0.5598]], "relaxed_in": "r²SCAN+rVV10", "starting_structure": "a measured one from the Crystallography Open Database"}, "values": {"electron_mass_mₑ": 7.2, "electron_masses_by_direction_mₑ": {"at 2° from c": 3.5, "at 14° from b": 8.5, "at 3° from the normal to the bc plane": "over 50"}, "electron_density_of_states_mass_mₑ": 5.8, "effective_density_of_conduction_states_at_300_K_per_cm3": 3.5e+20, "conduction_bottom_at": "zone-boundary point k = (0.5, −0.5, 0.5)", "distance_to_the_next_conduction_band_eV": 0.02, "hole_mass_mₑ": 14, "hole_masses_by_direction_mₑ": {"along c": 4.8, "at 24° from [110]": "over 50", "at 3° from [1−10]": "over 50"}, "hole_density_of_states_mass_mₑ": 11, "effective_density_of_valence_states_at_300_K_per_cm3": 9.5e+20, "valence_top_at": "Γ", "distance_to_the_next_valence_band_eV": 0.19}, "ground_state": {"method": "r²SCAN+rVV10", "program": "dft", "energy_above_hull_meV_per_atom": 247, "magnetic_order": "none"}, "notes_on_the_results": {"notes": ["Electrons, whose edge lies at the zone-boundary point k = (0.5, −0.5, 0.5): 3.52 mₑ at 2° from c, 8.49 at 14° from b and 69 at 3° from the normal to the bc plane, with a harmonic mean of 7.20. Their density-of-states mass, with all bands and valleys, is 5.79 mₑ. At the edge's own wavevector, the next band lies 0.14 eV higher. Among the states within 0.1 eV of the edge, that vertical distance falls to about 0.02 eV.", "Holes, whose edge lies at Γ: 4.83 mₑ along c, 190 at 24° from [110] and 270 at 3° from [1−10], with a harmonic mean of 13.9. Their density-of-states mass, with all bands and valleys, is 11.3 mₑ. At the edge's own wavevector, the next band lies 0.48 eV lower. Among the states within 0.1 eV of the edge, that vertical distance falls to about 0.19 eV."], "on_the_method": {"known_error": "We have no test on crystals of molecules or on bands as narrow as its electrons' and holes', whose masses depend strongly on the functional, and whose real carriers often hop as small polarons."}}, "run_times": {"this_property": ["r²SCAN+rVV10 single point with band energies, 4 runs (72 atoms, 18 k-points): from 47 s (bands at 50 k-points) to 2.5 min (bands at 320 k-points) on 16 vCPUs (Intel Xeon), summing to 6.5 min.", "BoltzTraP2, band interpolation and Boltzmann transport (72 atoms, 4 bands, 180 irreducible k-points): 2 s on 4 vCPUs (AMD EPYC).", "Together these used 1.7 vCPU-hours."]}}